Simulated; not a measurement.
{"formula": "SrZrO3", "space_group": "I4/mcm", "property": "point defect", "of": {"defect": "Sm on Sr's site"}, "method": {"name": "HSE06 supercell at one k-point, with the atoms held where r²SCAN left them after a search in PBEsol, and corrected for its size, with the 4f electrons of Sm held in the core, as many as Sm³⁺ has", "program": "VASP 6.6.1, with our DFT code for the band gap and the permittivities, and pydefect 0.10.1 for the correction", "known_error": "This sort of defect wasn't checked systematically, but donors' levels deeper than 0.1 eV were 0.3 eV from measured ones on average, and anion vacancies' 0.5 eV; any level at which the 4f shell of Sm gains or loses an electron is missing, and so is any charge that needs one."}, "notes": ["Charges from +1 to −1 were calculated, in a supercell of 60 atoms whose images lie 10.0 Å apart. There, at one mean-value k-point, away from Γ, VASP relaxed nine defect structures with PBEsol, and then, with r²SCAN, the best at each charge that the defect held. A relaxation stops, often at its first step in the second functional, once it is predicted to gain under 4 meV more in the first or 8 meV in the second, and that gain is counted. One that runs out of steps may have up to 50 meV left. The size correction (after Kumagai and Oba) uses a static permittivity of 30 to 52 by axis.", "Only the nearest neighbours are listed, so longer bonds may be left out.", "The remaining notes are on the crystal's structure and ground state.", "A real form can lie above another if it is made at high pressure or temperature. DFT can also misrank two forms, as r²SCAN puts rutile above anatase, and hcp Co above bcc.", "The gap in r²SCAN is typically 20 to 30% too narrow, by our tests."], "caution": "Some of these results are doubtful; see the notes after them.", "values": {"host_band_gap_eV": 5.22, "stable_charges": [1, 0], "transition_levels": [{"charges": "+1/0", "above_valence_band_eV": 5.22, "below_conduction_band_eV": 0.0, "kind": "shallow donor"}]}, "structure": {"cell": {"a": 5.771, "c": 8.358}, "sites": [["Sr", "4b", 0, 0.5, 0.25], ["Zr", "4c", 0, 0, 0], ["O", "4a", 0, 0, 0.25], ["O", "8h", 0.192, 0.692, 0]], "relaxed_in": "r²SCAN", "starting_structure": "a calculated one from the Materials Project"}, "ground_state": {"method": "r²SCAN", "program": "our DFT code", "energy_above_hull_meV_per_atom": 10, "magnetic_order": "none"}, "notes_on_the_results": {"notes": ["The perfect crystal gains by a distortion that a defect or a carrier set off in another calculation, so it is probably unstable at 0 K, and these numbers are for the undistorted form.", "VASP then ran HSE06 on three of the defect's structures and on the perfect cell, with the atoms held. Those are the states that were stable in r²SCAN or might become so, and the hybrid hasn't tested any other charge. The valence-band top is the perfect cell's highest level, moved by r²SCAN's step from its k-point to the true top, and the gap of 5.2 eV is HSE06's by our DFT code.", "As the Fermi level rises through the gap, the defect's charge goes from +1 to 0. (+1/0) is shallow: no deeper state of its electron was found, and a hydrogen-like model with a calculated band mass of 0.77 free-electron masses binds it by under 0.01 eV. No negative state was found to be stable in the gap.", "Counting from the valence-band top, the study from r²SCAN's energies, in the same gap, has (+1/0) shallow, under 0.01 eV from the conduction-band bottom by a hydrogen-like model.", "At a charge of +1, it has 6 O at 2.38 to 2.61 Å, where Sr had 8 O at 2.61 to 2.89 Å (of which 2 O are now 3.22 to 3.25 Å away).", "The 4f electrons of Sm are held in the core, so any band edge, level or trapping that they would bring is left out. At a charge of −1 the extra electrons spread widely from each of the search's usual starting structures that settled in PBEsol, whose conduction band lies too low. So four distorted starting structures were relaxed again at a k-point where that band lies 0.14 eV higher. The lowest structure that kept those electrons localised was relaxed in r²SCAN at the usual k-point, but gave no such state there. A DX centre isn't ruled out.", "A shallow level's depth isn't the hybrid's own, since the model takes its mass and permittivity from the study in r²SCAN. HSE06 often makes so wide a gap too narrow, by a few tenths of an eV or, in the widest, by over 2 eV, so levels may lie further from one edge or both than is given, and one just inside the true gap may be missed.", "The remaining notes are on the crystal's structure and ground state.", "The crystal lies 10 meV per atom above another structure of this formula, a measured one (COD 1528398) in space group Pnma."]}, "run_times": {"this_property": ["Our DFT code, r²SCAN single point (10 atoms, 75 k-points): 4 s on 4 vCPUs (AMD EPYC).", "Our DFT code, HSE06 single point with band energies (10 atoms, 75 k-points, bands at 3 k-points): 31 s on 16 vCPUs (AMD EPYC).", "Our DFT code, r²SCAN single point with band energies (10 atoms, 5×5×5 k-mesh, bands at 4 k-points): 5 s on 4 vCPUs (AMD EPYC).", "Our DFT code, r²SCAN DFPT Γ-point phonons, permittivity and Born charges with their ground state (10 atoms, 75 k-points, further k-points of its own for the field's response): 15 s on 16 vCPUs (AMD EPYC).", "pydefect, finite-size charge corrections, 16 runs: 2 to 3 s each on 4 vCPUs (AMD EPYC), summing to 34 s.", "Its runs, timed or not, include those on the perfect crystal, and the semilocal search for the defect's structures."]}}